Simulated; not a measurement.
{"step": "Hf(N(CH3)2)2CpN* + H* → Hf(N(CH3)2)CpN* + HN(CH3)2*", "abbreviations": {"Cp": "cyclopentadienyl, C5H5"}, "face": "HfN(100)", "about": "Part of a network of reactions for the thermal atomic layer deposition of HfN on itself. The slab was cut from the crystal at rev-vdW-DF2's lattice (a = 4.529 Å), and is 6.9 Å thick, with its lowest 50% of atoms held and Hf and N outermost. In rev-vdW-DF2 it had the lowest surface energy of 6 endings with the film's own formula, of 6 low-index faces that aren't polar, each in its smallest cell. In rev-vdW-DF2's tests of this slab with Cl, CO and an adatom, a finer k-mesh than the energies' moved an energy of adsorption by up to 0.02 eV (1.1%), a wider cell (where the site was the same) by 0.01 eV (0.6%), and more held layers by 0.07 eV (3.0%), where the percentages are of those energies' mean size. Its low work function can bring the program's warning of density in the vacuum, but 7.5 Å more vacuum moved the energies of NH₃, NH₂ and Br by at most 0.001 eV (0.1% of their binding). Vibrations are taken on a rigid slab, so by the reduced mass the stretch of a bond to one of its N, other than H's, can be a quarter or more too low.", "method": "Plane-wave PAW DFT in our DFT code. rev-vdW-DF2 made the structures and vibrations, from starts that learned potentials proposed, and r²SCAN+rVV10, optB88-vdW and RPBE are single points on those structures. optB88-vdW is close kin to rev-vdW-DF2, so their agreement shows little, and RPBE has no dispersion, so it binds large fragments too weakly. A star marks what is adsorbed. Each fragment is alone in its cell on a clean face, where a film that grows is crowded and rough. Energies are electronic, with no zero-point energy unless they say so. The slab is Hf60N60, with its lowest 60 atoms held, in a cell of 1.54 nm² by 25 Å, with a dipole correction. Its k-mesh is 2×2 shifted for structures and 3×3 shifted for energies, which are extrapolated from a Gaussian smearing of 0.2 eV. Each energy had a search for lower electronic states. rev-vdW-DF2's also tested for a magnet, and the other methods have spin only where it found one. Wavenumbers are with the slab held still, so by the reduced mass the stretch of a bond to one of its atoms is too low, by up to about half where that atom is much the lighter. Reactants and products are each at their lowest found, and apart, from runs that aren't among those timed here. Atoms count as bonded within 1.22 times the sum of their covalent radii plus 0.1 Å, and hollows of different stacking aren't told apart.", "search": "The learned potential PET-MAD began 18 scans and 40 guesses with the bonds half made, and refined the lowest, which it also tried at 24 other places. Another learned potential climbed from 32 copies of the lowest tops. DFT tried 2 of the lowest paths, and a lower one may exist. Moves between sites and conformers are taken to be faster than the step. One calculator jumped between all these structures, which is the likely cause of any warning on its trajectory's energy.", "known_errors": ["Against 15 barriers of small molecules on Ru, Rh, Ir and NiAl, derived from measurements (three are those of functionals that match molecular beams, one of them RPBE), the mean absolute error was 0.41 eV (46% of the mean size) in rev-vdW-DF2, 0.50 (55%) in r²SCAN+rVV10, 0.35 (39%) in optB88-vdW and 0.16 (18%) in RPBE. On average rev-vdW-DF2 put the 7 from the gas 0.56 eV (77%) too low, the 5 splittings on the surface 0.29 eV (31%) too low and the 3 recombinations 0.28 eV (22%) too high. In rev-vdW-DF2, 29 differences between them of over 0.2 eV (0.87 on average) were 58% off, and 86% had the right sign. So rev-vdW-DF2 missed our pass mark (0.2 eV and 25%, with differences under 50% off and 85% right in sign). RPBE met it. Trends between faces are barely tested. No measured case had a halogen, a precursor or a large ligand, or was on Mo or a silicide.", "In all 26 whole reactions that were checked against tabulated enthalpies (of metal halides, carbonyls and RuO₄), all four methods put the way from the gaseous precursor to the film too far uphill, by a mean 1.6 to 1.9 eV a molecule (47% to 57% of the mean size). Their spread doesn't show this error, and how it's shared among the steps is unknown.", "A random 162 steps were searched again on PET-MAD alone, about three times as hard and from another seed. In rev-vdW-DF2 its top was over 0.1 eV lower (about 14% of a typical barrier) in 24, and that much higher in 11. Only 10 of the lower ones were converged saddles that lead to the products, and those were at most 0.5 eV lower.", "As a test of the program alone, VASP made r²SCAN+rVV10 single points on the same structures for 1099 steps of smaller fragments without spin. Its barriers differed from our DFT code's by a mean 0.004 eV (0.6% of their mean size), and by at most 0.03."], "outcome": "The top is a saddle that was converged on DFT's forces, with a negative curvature along its mode. DFT relaxations from its two sides gave the structures before and after it. Those could stop at 0.05 eV/Å, so either may be a shelf and no true minimum. The Hf–N distance is already 3.08 Å in the minimum before this saddle, which is past what counts as a bond. DFT also followed that first stretch, and its top lies 0.03 eV lower in rev-vdW-DF2.", "top_above_the_reactants_eV": {"rev-vdW-DF2": 1.95, "r²SCAN+rVV10": 2.23, "optB88-vdW": 2.15, "RPBE": 2.01, "range": "0.28 eV, 13% of their mean size (0.28 eV without RPBE)"}, "reaction_energy_eV": {"rev-vdW-DF2": 0.23, "r²SCAN+rVV10": 0.54, "optB88-vdW": 0.42, "RPBE": 0.11, "range": "0.43 eV, 132% of their mean size (0.31 eV without RPBE)", "signs": "agree"}, "rates": {"about": "By transition-state theory, at kT/h over the highest in free energy of the top and the two sides, with no tunnelling, diffusion or count of equivalent paths. Where two fragments meet, a constant is per site, and is to be multiplied by both coverages. The adsorbate's atoms vibrate harmonically on a rigid slab, with imaginary modes and those under 50 cm⁻¹ raised to that, which understates the entropy of what is loosely bound.", "°C": [200, 300, 400], "forward": {"rev-vdW-DF2_zero_point_change_to_the_top_eV": 0.0, "rev-vdW-DF2_prefactor_over_the_top_at_300_°C_per_s": "2.1e+13", "log10_rate_constant_per_s": {"rev-vdW-DF2": [-7.5, -3.8, -1.2], "r²SCAN+rVV10": [-10.5, -6.3, -3.4], "optB88-vdW": [-9.7, -5.6, -2.8], "RPBE": [-8.2, -4.4, -1.7], "range": [3.0, 2.5, 2.2], "range_without_RPBE": [3.0, 2.5, 2.2]}}, "backward": {"rev-vdW-DF2_zero_point_change_to_the_top_eV": -0.15, "rev-vdW-DF2_prefactor_over_the_top_at_300_°C_per_s": "7.2e+11", "log10_rate_constant_per_s": {"rev-vdW-DF2": [-4.9, -1.9, 0.1], "r²SCAN+rVV10": [-4.5, -1.7, 0.4], "optB88-vdW": [-5.1, -2.1, 0.0], "RPBE": [-6.9, -3.6, -1.3], "range": [2.4, 1.9, 1.7], "range_without_RPBE": [0.6, 0.4, 0.4]}}}, "in_rev-vdW-DF2": {"apart": {"Hf(N(CH3)2)2CpN*": "Hf to 4 Hf and 1 N; N to 1 Hf (×3)", "H*": "H to 1 Hf", "Hf(N(CH3)2)CpN*": "Hf to 4 Hf and 1 N; N to 1 Hf (×2)", "HN(CH3)2*": "N to 1 Hf"}, "along_the_path": {"before": {"eV_against_the_top_on_the_structures_mesh": -0.1, "parting_Hf1–N15_Å": 3.08, "forming_N15–H31_Å": 1.93, "bonded": "Hf to 4 Hf and 1 N; N to 1 Hf (×3); H to 1 Hf and 1 N"}, "top": {"eV_against_the_top_on_the_structures_mesh": 0.0, "parting_Hf1–N15_Å": 3.56, "forming_N15–H31_Å": 1.41, "bonded": "Hf to 4 Hf and 1 N; N to 1 Hf (×3); H to 1 Hf and 1 N"}, "after": {"eV_against_the_top_on_the_structures_mesh": -0.92, "parting_Hf1–N15_Å": 5.77, "forming_N15–H31_Å": 1.03, "bonded": "Hf to 4 Hf and 1 N; N to 1 Hf (×2)"}}, "at_the_top": {"bonds_to_the_slab_Å": {"Hf1–N(s)": [2.37], "Hf1–Hf(s)": [3.07, 3.32, 3.49, 3.53], "N6–Hf(s)": [2.31], "N15–Hf(s)": [2.36], "N30–Hf(s)": [1.96], "H31–N(s)": [1.19], "H31–Hf(s)": [2.13]}, "own_bonds_Å": {"Hf1–N6": 2.27, "C2–N6": 1.47, "N6–C7": 1.47, "C11–N15": 1.46, "N15–C16": 1.46, "Hf1–C20": 2.54, "Hf1–C22": 2.56, "C20–C22": 1.43, "Hf1–C24": 2.58, "C22–C24": 1.42, "Hf1–C26": 2.56, "C24–C26": 1.42, "Hf1–C28": 2.56, "C20–C28": 1.41, "C26–C28": 1.42, "Hf1–N30": 1.9}, "bader_charge_e": -0.99, "bader_charges_e": {"Hf1": 1.92, "C2": 0.3, "N6": -1.19, "C7": 0.29, "C11": 0.32, "N15": -1.14, "C16": 0.3, "C20": -0.15, "C22": -0.18, "C24": -0.16, "C26": -0.16, "C28": -0.1, "N30": -1.41}, "work_function_eV": {"clean": 2.87, "with_it": 3.15}, "d_band_centre_of_the_bonded_atoms_when_clean_eV": 1.44, "largest_move_of_a_slab_atom_Å": 0.32, "wavenumbers_cm-1": "662i 51 67 71 78 94 102 113 120 157 182 184 191 206 218 228 239 241 246 263 266 272 275 294 303 418 465 477 562 598 605 619 727 753 758 772 828 832 846 871 901 909 1005 1007 1017 1021 1049 1056 1057 1062 1092 1102 1112 1120 1124 1185 1201 1222 1245 1356 1358 1360 1368 1388 1396 1411 1417 1421 1422 1427 1430 1438 1446 1449 1455 1504 2638 2750 2795 2808 2854 2894 2895 2904 2924 3007 3038 3084 3123 3129 3148 3158 3170", "structure_Å": "Hf1 0.00 0.00 2.46; C2 2.63 1.81 2.91; H3 2.59 1.82 4.02; H4 3.24 2.70 2.62; H5 3.16 0.91 2.59; N6 1.30 1.86 2.31; C7 0.63 3.07 2.82; H8 1.20 3.99 2.51; H9 -0.40 3.12 2.46; H10 0.62 3.09 3.93; C11 4.13 -1.38 2.83; H12 4.52 -0.49 2.29; H13 3.91 -1.03 3.85; H14 4.96 -2.12 2.91; N15 2.97 -1.93 2.14; C16 2.63 -3.23 2.72; H17 2.65 -3.23 3.82; H18 1.64 -3.55 2.39; H19 3.38 -4.02 2.42; C20 -1.29 -1.22 4.28; H21 -2.27 -1.60 4.00; C22 -0.05 -1.92 4.16; H23 0.06 -2.94 3.82; C24 0.98 -1.05 4.61; H25 2.04 -1.28 4.67; C26 0.38 0.18 4.99; H27 0.90 1.04 5.40; C28 -1.02 0.06 4.81; H29 -1.75 0.85 4.97; N30 -1.61 0.95 2.12; H31 3.72 -2.37 1.03; Hf(s) -0.96 -2.21 -0.06; Hf(s) 2.13 -1.38 0.01; Hf(s) -1.79 0.98 0.17; Hf(s) 1.40 1.74 0.01; N(s) 0.24 -0.21 0.12; N(s) 4.18 -2.60 -0.05"}}, "notes": ["Whatever has over nine atoms other than H is in a wider cell than the rest. Each energy is taken against its own cell's clean slab."], "run_times": ["a search for a fragment's poses with the learned potential PET-MAD (150 atoms): 1,349 s on 16 vCPUs (AMD EPYC).", "a search for a step's saddles with the learned potential PET-MAD (151 atoms): 3,248 s on 16 vCPUs (Intel Xeon).", "rev-vdW-DF2 search for a saddle and its ends in our DFT code, with the learned potential PET-MAD choosing the steps, 3 runs (151 atoms): 3,756 to 12,064 s each on 16 vCPUs (AMD EPYC, Intel Xeon).", "rev-vdW-DF2 relaxation of a slab in our DFT code (120 atoms): 125 s on 16 vCPUs (AMD EPYC).", "a run of our DFT code that needed more memory, 2 runs (120 to 151 atoms): 239 to 1,107 s each on 16 vCPUs (AMD EPYC, Intel Xeon).", "rev-vdW-DF2 single point on a slab in our DFT code, with a search for lower electronic states, 2 runs (120 to 151 atoms): 928 to 1,215 s each on 32 vCPUs (AMD EPYC, Intel Xeon).", "r²SCAN+rVV10 single point on a slab in our DFT code, with a search for lower electronic states, 2 runs (120 to 151 atoms): 644 to 899 s each on 16 vCPUs (AMD EPYC, Intel Xeon).", "optB88-vdW single point on a slab in our DFT code, with a search for lower electronic states, 2 runs (120 to 151 atoms): 219 to 335 s each on 16 vCPUs (AMD EPYC, Intel Xeon).", "RPBE single point on a slab in our DFT code, with a search for lower electronic states, 2 runs (120 to 151 atoms): 162 to 289 s each on 16 vCPUs (AMD EPYC, Intel Xeon).", "rev-vdW-DF2 single point on a slab in our DFT code, with a search for lower electronic states (120 atoms): 70 s on 16 vCPUs (AMD EPYC).", "searches for saddles and their ends with a learned potential, and not DFT (151 atoms): 30 s on one shared H100.", "rev-vdW-DF2 force constants of an adsorbate by finite differences in our DFT code, 6 runs (151 atoms): 1,467 to 5,207 s each on 16 vCPUs (AMD EPYC, Intel Xeon)."]}